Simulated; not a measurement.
{"material": "amorphous SiO₂/largely crystalline HfO₂ with an oxide layer of 50% La and 50% Nb, at 10.9×10¹⁴ cations/cm²", "family": "thinner and thicker dipole layers between amorphous silica and largely crystalline hafnia", "design": {"dopant": "La", "codopant": "Nb", "share": 50, "cations": 12}, "added_cations_1e14_per_cm2": {"La": 5.44, "Nb": 5.44}, "method": "Learned potentials made this structure. NEP89 quenched the two films, and PET-MAD relaxed them, and then, with every mass set to 25 u, melted the middle of the stack at 5000 K, held it at 3200 K for 4.5 ps, cooled it to 1400 K in 9 ps and then to 100 K, and relaxed it. r²SCAN at 500 eV (PAW, Γ point, dipole correction) then relaxed it for up to 12 steps, towards 0.12 eV/Å. Atoms tagged 0 stayed where the potentials put them, and those tagged 2 moved as one body. The undoped stacks' and crystalline oxides' values were calculated beforehand in the DFT code, with the same PAW files. A threshold shift is the vacuum step of a blank, which is the same stack with a layer of HfO₂, less this stack's. The blank's layer has as many cations as this one. What HSE06 adds to the blank is taken from a blank with eight. No cell was tested for whether bonds still join the silica to the hafnia.", "check_against_measurements": "At this dose the method failed its check. With La, Al and Y, mean shifts from the blank were 0.37 V off, where predicting no shift gives 0.29, though the three came out in the measured order. From the stack with no layer, which wasn't the check's zero, they were 0.20 V off. The measured values were interpolated or scaled from other doses, and the other elements and quantities are unchecked at this one. Measured with La alone, in other stacks: −55 mV for each 10¹⁴/cm² (Suarez-Segovia et al., IEEE Electron Device Letters), and −0.35 V from a cap of unknown dose (Sato et al., VLSI Symposium 2008). No measured shift was compared for Nb.", "limits": "There is no silicon channel, gate metal or fixed charge, and the layer was put at the interface by hand. The potentials have no explicit long-range electrostatics. PET-MAD's energies favour large dipoles more than r²SCAN's do, so it probably exaggerates differences between layers. The slab's free faces can set its gap. The melt's height is fixed by an assumed volume for each oxide, which the added thickness mostly repeats.", "note": "This is one small glass. Its step scatters from glass to glass by 0.6 to 1.2 V, depending on the layer, so only the mean of many is a prediction. A state's shares are as the DFT code divides it among the atoms, and another division would give other shares.", "zero_of_the_shifts": "The blank only adds HfO₂ to HfO₂, which should shift nothing, yet its vacuum step lies 0.41 ± 0.05 V from that of the stack with no layer, for an unknown cause. So the zero of these shifts is unsure by about that much, and those from the blank were mostly more negative than the measured ones.", "threshold_shift_of_all_cells_V": {"mean": -0.447, "standard_error": 0.075, "cells": 128, "mean_from_the_stack_with_no_layer": -0.037}, "r2SCAN": {"vacuum_step_hafnia_less_silica_eV": -1.425, "slab_gap_eV": 3.575, "highest_filled_state_shares": {"O": 0.93, "Si": 0.0, "Hf": 0.06, "La": 0.0, "Nb": 0.0}, "lowest_empty_state_shares": {"O": 0.35, "Si": 0.0, "Hf": 0.04, "La": 0.02, "Nb": 0.59}, "threshold_shift_V": -0.62, "largest_force_left_eV_per_angstrom": 0.083, "dopants": {"La": {"effective_coordination_number": 5.77, "oxygen_bond_angstrom": 2.461, "share_of_its_oxygens_on_Si": 0.31, "share_of_its_oxygens_on_Hf": 0.41}, "Nb": {"effective_coordination_number": 4.71, "oxygen_bond_angstrom": 1.927, "share_of_its_oxygens_on_Si": 0.07, "share_of_its_oxygens_on_Hf": 0.52}}, "Si_O_Si_bridges": 44, "oxygens_on_one_Si": 8, "O_O_bonds": 0}, "structure_from_the_learned_potentials": {"cell_angstrom": [10.5, 10.5, 31.0], "elements": "O O O O Si O O Si O O O Si O O Si O O Si O O O O O O O O O O Si O Si O Si O O Si O Si O O O O Si O Si O O Si O O Si Si Si O O Si O O O O O Si Si O Si Si O Si Si Si O O O O O O O O O O Hf Hf Hf Hf Hf O Hf O O Hf Hf O O O O O O O O Hf O O O Hf Hf O Hf O O Hf Hf O Hf O O Hf O O O O O O Hf O O Hf Hf Hf O O Hf Hf Hf O Hf O O O O O O O O O La O Nb O O Nb O Nb O La O O O O La O La O O O O O Nb O La O O O O O O O O La Nb Nb", "tags": "010000101011000010001100101101100111011101101010101010001111111000110110212121212221211122121222221122121221111222212111122112112111222211111221111111111111111111111111111111111111", "positions_angstrom": [[1.927, 1.31, 7.544], [2.907, 7.821, 14.148], [3.949, 4.829, 5.772], [0.362, 1.265, 5.423], [1.901, 1.433, 5.911], [4.692, 8.739, 5.288], [6.713, 6.513, 12.048], [2.369, 4.428, 5.902], [8.738, 5.0, 11.49], [0.579, 6.617, 7.346], [0.7, 5.764, 12.001], [4.298, 8.478, 14.775], [9.398, 4.539, 7.123], [5.057, 4.369, 7.973], [8.849, 8.543, 5.968], [2.846, 0.21, 5.396], [8.367, 9.467, 9.958], [0.757, 1.27, 8.66], [10.086, 7.746, 5.247], [2.122, 8.178, 5.767], [1.207, 8.59, 21.04], [9.025, 2.264, 17.154], [7.41, 8.107, 5.335], [7.438, 3.297, 8.349], [3.168, 1.445, 10.356], [5.612, 6.641, 6.582], [4.487, 7.955, 9.377], [2.766, 6.363, 10.475], [5.364, 5.053, 6.542], [1.58, 1.72, 12.406], [1.97, 2.344, 10.95], [6.166, 9.104, 7.406], [8.04, 3.655, 6.872], [2.304, 3.923, 11.032], [0.448, 5.146, 9.472], [8.907, 8.129, 9.162], [9.86, 1.13, 7.855], [8.509, 9.873, 11.562], [10.192, 9.491, 11.777], [0.774, 2.359, 9.826], [2.357, 2.89, 5.349], [7.265, 9.003, 12.294], [6.082, 7.893, 12.535], [6.804, 4.389, 6.061], [9.831, 5.166, 12.679], [1.598, 4.3, 7.358], [5.187, 0.966, 11.99], [5.981, 8.136, 6.099], [5.445, 2.518, 9.851], [1.528, 5.65, 5.148], [4.777, 1.196, 10.473], [9.491, 1.085, 6.268], [6.071, 3.748, 9.085], [8.904, 10.156, 5.816], [3.611, 9.394, 7.594], [0.962, 7.053, 5.829], [6.696, 7.897, 19.065], [10.454, 7.953, 9.684], [8.048, 6.866, 9.702], [0.898, 10.366, 9.475], [6.429, 4.878, 10.158], [0.696, 9.149, 10.479], [3.519, 7.779, 10.675], [8.875, 8.168, 7.542], [4.966, 9.235, 8.485], [0.256, 5.11, 7.861], [2.213, 8.788, 11.037], [7.518, 5.822, 10.837], [3.306, 9.262, 5.995], [1.543, 5.313, 10.687], [5.202, 10.466, 9.487], [8.444, 2.309, 6.048], [2.664, 6.618, 25.79], [4.176, 8.247, 20.382], [2.66, 1.369, 25.793], [2.601, 0.286, 22.034], [6.162, 9.059, 25.849], [2.7, 2.893, 21.581], [4.409, 1.409, 23.839], [0.902, 5.597, 20.198], [9.663, 5.247, 24.319], [4.412, 2.662, 25.423], [0.913, 7.911, 25.421], [9.73, 4.246, 20.349], [7.911, 7.912, 25.42], [0.673, 6.679, 16.445], [0.777, 6.823, 21.798], [9.788, 0.232, 22.093], [7.911, 1.411, 23.838], [0.912, 2.661, 25.421], [0.969, 1.672, 21.617], [2.663, 9.059, 25.852], [2.109, 8.104, 18.631], [0.914, 4.133, 24.033], [0.908, 1.41, 23.837], [2.663, 3.81, 25.85], [9.661, 6.616, 25.791], [7.909, 6.661, 23.836], [8.473, 2.512, 19.836], [2.653, 9.661, 20.039], [6.16, 6.618, 25.791], [9.662, 3.807, 25.844], [2.63, 6.017, 22.223], [2.665, 10.497, 24.324], [9.835, 9.48, 20.327], [6.162, 1.369, 25.793], [6.162, 5.248, 24.32], [3.046, 0.223, 18.188], [9.669, 5.465, 22.163], [7.792, 6.638, 21.794], [4.515, 1.754, 21.695], [7.912, 9.384, 24.033], [6.162, 10.498, 24.323], [9.663, 9.056, 25.844], [6.163, 3.809, 25.848], [7.952, 1.592, 21.74], [4.41, 6.659, 23.834], [8.488, 7.547, 16.557], [8.055, 5.528, 20.133], [4.195, 5.427, 20.102], [6.121, 5.478, 22.248], [4.412, 4.132, 24.033], [4.412, 7.91, 25.421], [1.565, 1.333, 15.09], [6.29, 2.642, 21.768], [7.913, 2.662, 25.421], [6.08, 9.485, 20.383], [8.121, 6.631, 18.372], [4.412, 9.382, 24.034], [7.954, 0.016, 20.25], [2.755, 3.963, 19.678], [4.526, 6.604, 21.692], [9.664, 10.497, 24.321], [0.916, 9.384, 24.034], [2.663, 5.247, 24.32], [7.912, 4.134, 24.032], [6.18, 0.151, 22.159], [9.833, 7.824, 18.968], [9.723, 2.828, 21.895], [9.305, 7.99, 21.594], [4.551, 4.988, 16.379], [9.662, 1.365, 25.793], [0.911, 6.658, 23.836], [7.795, 10.241, 15.42], [2.572, 5.778, 15.404], [4.6, 8.076, 11.848], [7.901, 1.463, 18.382], [6.514, 2.782, 18.089], [4.163, 10.061, 14.482], [1.31, 2.926, 14.1], [2.744, 3.984, 13.909], [4.48, 1.478, 18.237], [9.769, 5.242, 18.224], [0.971, 1.663, 17.457], [4.444, 2.68, 19.76], [9.219, 10.318, 18.029], [4.833, 2.072, 16.45], [4.466, 0.266, 20.25], [1.84, 9.941, 13.741], [0.863, 0.368, 19.911], [9.168, 4.777, 15.805], [0.813, 3.768, 15.779], [7.086, 5.266, 17.232], [2.826, 2.824, 18.001], [0.138, 9.539, 15.479], [10.178, 3.67, 13.306], [5.938, 3.767, 16.5], [2.412, 5.468, 18.077], [6.492, 0.925, 13.779], [6.963, 3.398, 15.034], [5.706, 7.927, 14.105], [9.376, 6.024, 13.937], [6.168, 0.315, 18.386], [4.264, 7.9, 16.28], [6.286, 7.966, 21.72], [0.816, 3.019, 19.795], [8.249, 0.788, 12.213], [4.482, 6.905, 18.225], [9.051, 9.327, 16.345], [0.896, 6.654, 18.255]]}, "structure_after_r2SCAN": {"cell_angstrom": [10.5, 10.5, 31.0], "elements": "O O O O Si O O Si O O O Si O O Si O O Si O O O O O O O O O O Si O Si O Si O O Si O Si O O O O Si O Si O O Si O O Si Si Si O O Si O O O O O Si Si O Si Si O Si Si Si O O O O O O O O O O Hf Hf Hf Hf Hf O Hf O O Hf Hf O O O O O O O O Hf O O O Hf Hf O Hf O O Hf Hf O Hf O O Hf O O O O O O Hf O O Hf Hf Hf O O Hf Hf Hf O Hf O O O O O O O O O La O Nb O O Nb O Nb O La O O O O La O La O O O O O Nb O La O O O O O O O O La Nb Nb", "tags": "010000101011000010001100101101100111011101101010101010001111111000110110212121212221211122121222221122121221111222212111122112112111222211111221111111111111111111111111111111111111", "positions_angstrom": [[1.927, 1.31, 7.544], [2.978, 7.92, 14.029], [3.949, 4.829, 5.772], [0.362, 1.265, 5.423], [1.901, 1.433, 5.911], [4.692, 8.739, 5.288], [6.752, 6.491, 12.062], [2.369, 4.428, 5.902], [8.785, 4.999, 11.454], [0.579, 6.617, 7.346], [0.755, 5.817, 11.948], [4.357, 8.562, 14.682], [9.398, 4.539, 7.123], [5.057, 4.369, 7.973], [8.849, 8.543, 5.968], [2.846, 0.21, 5.396], [8.394, 9.502, 9.923], [0.757, 1.27, 8.66], [10.086, 7.746, 5.247], [2.122, 8.178, 5.767], [1.44, 8.785, 20.926], [9.2, 2.429, 17.001], [7.41, 8.107, 5.335], [7.438, 3.297, 8.349], [3.158, 1.452, 10.312], [5.612, 6.641, 6.582], [4.515, 7.942, 9.352], [2.812, 6.369, 10.431], [5.364, 5.053, 6.542], [1.596, 1.782, 12.373], [1.98, 2.374, 10.906], [6.166, 9.104, 7.406], [8.04, 3.655, 6.872], [2.337, 3.943, 10.978], [0.459, 5.155, 9.463], [8.917, 8.144, 9.161], [9.86, 1.13, 7.855], [8.531, 9.903, 11.53], [10.217, 9.524, 11.744], [0.757, 2.366, 9.819], [2.357, 2.89, 5.349], [7.323, 8.986, 12.238], [6.138, 7.898, 12.498], [6.804, 4.389, 6.061], [9.886, 5.231, 12.626], [1.598, 4.3, 7.358], [5.164, 0.978, 11.959], [5.981, 8.136, 6.099], [5.437, 2.528, 9.833], [1.528, 5.65, 5.148], [4.765, 1.207, 10.442], [9.491, 1.085, 6.268], [6.077, 3.758, 9.084], [8.904, 10.156, 5.816], [3.611, 9.394, 7.594], [0.962, 7.053, 5.829], [6.931, 8.063, 18.948], [10.467, 7.955, 9.672], [8.056, 6.885, 9.707], [0.925, 10.364, 9.456], [6.451, 4.882, 10.156], [0.716, 9.149, 10.457], [3.555, 7.784, 10.655], [8.875, 8.168, 7.542], [4.966, 9.235, 8.485], [0.256, 5.11, 7.861], [2.242, 8.788, 11.006], [7.547, 5.821, 10.833], [3.306, 9.262, 5.995], [1.582, 5.335, 10.642], [5.196, 10.47, 9.475], [8.444, 2.309, 6.048], [2.91, 6.833, 25.656], [4.42, 8.424, 20.244], [2.906, 1.583, 25.659], [2.84, 0.475, 21.911], [6.408, 9.273, 25.715], [2.935, 3.071, 21.453], [4.655, 1.623, 23.705], [1.138, 5.783, 20.073], [9.908, 5.462, 24.185], [4.658, 2.876, 25.289], [1.159, 8.125, 25.287], [9.964, 4.436, 20.222], [8.157, 8.126, 25.286], [0.88, 6.849, 16.329], [1.014, 7.011, 21.664], [10.028, 0.42, 21.962], [8.157, 1.626, 23.704], [1.158, 2.875, 25.288], [1.21, 1.856, 21.486], [2.908, 9.273, 25.718], [2.332, 8.269, 18.524], [1.159, 4.347, 23.899], [1.154, 1.624, 23.703], [2.908, 4.024, 25.716], [9.906, 6.83, 25.657], [8.155, 6.875, 23.702], [8.734, 2.684, 19.692], [2.889, 9.823, 19.899], [6.406, 6.832, 25.657], [9.908, 4.021, 25.71], [2.871, 6.212, 22.096], [2.91, 10.712, 24.19], [10.072, 9.659, 20.196], [6.408, 1.583, 25.659], [6.408, 5.462, 24.186], [3.28, 0.376, 18.055], [9.915, 5.656, 22.038], [8.029, 6.836, 21.666], [4.757, 1.932, 21.556], [8.157, 9.598, 23.899], [6.408, 10.712, 24.189], [9.908, 9.27, 25.71], [6.408, 4.024, 25.714], [8.196, 1.779, 21.598], [4.656, 6.873, 23.7], [8.653, 7.689, 16.447], [8.294, 5.702, 20.028], [4.413, 5.602, 19.986], [6.36, 5.676, 22.118], [4.658, 4.346, 23.9], [4.657, 8.124, 25.287], [1.703, 1.424, 15.047], [6.536, 2.821, 21.614], [8.158, 2.876, 25.288], [6.312, 9.672, 20.245], [8.348, 6.797, 18.268], [4.658, 9.596, 23.9], [8.193, 0.194, 20.111], [2.992, 4.129, 19.54], [4.767, 6.793, 21.556], [9.909, 10.711, 24.187], [1.162, 9.598, 23.9], [2.908, 5.461, 24.187], [8.157, 4.348, 23.898], [6.418, 0.343, 22.022], [10.054, 7.989, 18.849], [9.967, 3.017, 21.769], [9.546, 8.175, 21.457], [4.756, 5.128, 16.289], [9.908, 1.579, 25.66], [1.157, 6.872, 23.702], [7.833, 10.383, 15.37], [2.758, 5.852, 15.306], [4.657, 8.077, 11.806], [8.112, 1.628, 18.253], [6.713, 2.935, 17.999], [4.269, 10.144, 14.409], [1.438, 3.01, 14.056], [2.896, 4.017, 13.814], [4.7, 1.64, 18.108], [9.996, 5.412, 18.117], [1.172, 1.833, 17.396], [4.674, 2.857, 19.633], [9.441, 10.479, 17.864], [5.085, 2.202, 16.315], [4.691, 0.445, 20.114], [1.894, 10.019, 13.64], [1.096, 0.549, 19.768], [9.354, 4.922, 15.709], [1.008, 3.895, 15.727], [7.28, 5.422, 17.174], [3.072, 2.986, 17.86], [0.163, 9.625, 15.199], [10.273, 3.776, 13.319], [6.162, 3.938, 16.403], [2.629, 5.62, 17.947], [6.474, 1.036, 13.755], [7.17, 3.602, 14.934], [5.76, 7.954, 14.064], [9.429, 6.156, 13.829], [6.394, 0.466, 18.268], [4.269, 7.982, 16.18], [6.532, 8.159, 21.587], [1.059, 3.203, 19.661], [8.237, 0.81, 12.183], [4.741, 7.031, 18.096], [9.159, 9.477, 16.198], [1.124, 6.827, 18.136]]}, "run_times": ["melt and quench of 2 cells with the learned potential PET-MAD, 64 runs (180 atoms): 2,250 to 5,180 s each on 4 vCPUs (AMD EPYC, Intel Xeon).", "r²SCAN relaxation, 128 runs (180 atoms): 137 to 967 s each on 16 vCPUs (AMD EPYC, Intel Xeon).", "HSE06 single point, 4 runs (180 atoms): 591 to 1,078 s each on 16 vCPUs (AMD EPYC, Intel Xeon)."]}